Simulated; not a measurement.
{"formula": "Zn3Sb4O6F6", "space_group": "I-43m", "property": "Pockels effect", "method": {"name": "r²SCAN perturbation theory for χ⁽²⁾, the Raman tensors, the Born charges and the vibrations at Γ, in a clamped cell at 0 K and at low optical frequency", "program": "The DFT code, with our own scripts for combining those by Veithen, Gonze and Ghosez's formula", "known_error": "In our tests of χ⁽²⁾, from which the electrons' part follows, on 17 crystals with gaps over 1.5 eV in r²SCAN, a main entry was typically 15% from the one measured with infrared light and at worst 3 times it, in NaNO₂, and small entries were far rougher."}, "notes": ["The electrons' response keeps r²SCAN's own gap, which is about 3.9 eV on its k-mesh, though a mesh can miss the band edges. The electrons' part of r doesn't rest on the vibrations, and is given for its own best directions.", "r²SCAN can make the gap of an oxide of Zn far too narrow and the electrons' response too large, as in our tests it made ZnO's d₃₃ three times what Zu et al. (arXiv:2304.14532) measured.", "The values leave out spin–orbit coupling.", "The remaining notes are on the crystal's structure and ground state.", "The gap in r²SCAN is typically 20 to 30% too narrow, by our tests."], "values": {"largest_r_pm_per_V": null, "largest_n3r_pm_per_V": null, "largest_n3r_over_the_permittivity_along_the_field_pm_per_V": null, "largest_electrons_part_pm_per_V": 0.48, "refractive_index": 1.863}, "structure": {"cell": {"a": 8.167}, "sites": [["Zn", "6b", 0, 0.5, 0.5], ["Sb", "8c", 0.1608, 0.1608, 0.1608], ["O", "12e", 0.2498, 0, 0], ["F", "12d", 0.25, 0.5, 0]], "relaxed_in": "r²SCAN", "starting_structure": "a measured one from the Crystallography Open Database"}, "ground_state": {"method": "r²SCAN", "program": "dft", "energy_above_hull_meV_per_atom": 0, "magnetic_order": "none"}, "notes_on_the_results": {"notes": ["No r is given. A vibration at Γ is imaginary, at 40i cm⁻¹, so in r²SCAN the crystal would distort, unless zero-point motion or heat holds it. The ions' response is given only at a minimum. That vibration's kinetic energy is 57% F, 29% Sb and 13% O. Moving the atoms along the vibration at 40i cm⁻¹ would lower the space group to I-4, R3 or Cm, or further, depending on how its components are combined."]}, "run_times": {"this_property": ["r²SCAN DFPT Raman tensors and χ⁽²⁾ with their ground state (19 atoms, 3×3×3 k-mesh, further k-points of its own for the field's response): 69 s on 16 vCPUs (AMD EPYC).", "r²SCAN DFPT Γ-point phonons, permittivity and Born charges with their ground state (19 atoms, 32 k-points, further k-points of its own for the field's response): 40 s on 16 vCPUs (AMD EPYC).", "Together these used 29 vCPU-minutes."]}}